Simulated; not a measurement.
{"formula": "NaCaGeO3(OH)", "space_group": "P2_1", "property": "band gap", "method": {"name": "HSE06, without phonons or spin–orbit coupling, but for the values that name the coupling", "program": "dft", "known_error": "In our tests on crystals other than halides to which it gave 4 to 6 eV, HSE06 missed 14 measured band gaps by 0.4 eV on average, nearly always too narrow, and 28 edges of absorption by as much, either way."}, "structure": {"cell": {"a": 5.549, "b": 7.113, "c": 5.576, "beta": 115.76}, "sites": [["Na", "2a", 0.1312, 0, 0.2403], ["Ca", "2a", 0.4959, 0.7502, 0.0072], ["Ge", "2a", 0.1535, 0.5116, 0.3759], ["O", "2a", 0.1906, 0.0011, 0.8134], ["O", "2a", 0.2614, 0.5025, 0.7202], ["O", "2a", 0.2952, 0.3042, 0.2929], ["O", "2a", 0.2948, 0.7029, 0.2874], ["H", "2a", 0.4606, 0.266, 0.4625]], "relaxed_in": "r²SCAN", "starting_structure": "a calculated one from the Open Quantum Materials Database"}, "values": {"band_gap_eV": 5.64, "gap_type": "direct", "valence_top_at": "Γ", "conduction_bottom_at": "Γ", "least_direct_gap_eV": 5.64, "band_gap_with_spin_orbit_eV": 5.64}, "ground_state": {"method": "r²SCAN", "program": "dft", "energy_above_hull_meV_per_atom": 0, "band_gap_eV": 4.54, "magnetic_order": "none"}, "notes_on_the_results": {"notes": ["Spin–orbit coupling doesn't change the gap in r²SCAN on this structure, and so is taken not to change HSE06's."]}, "run_times": {"this_property": ["HSE06 single point with band energies (16 atoms, 32 k-points, bands at 5 k-points): 46 s on 16 vCPUs (Intel Xeon).", "r²SCAN+SOC single point with band energies (16 atoms, 48 k-points, with a search for the band edges over many further k-points): 71 s on 16 vCPUs (Intel Xeon).", "Together these used 31 vCPU-minutes.", "Of these, the runs added for a study of the band edges with spin–orbit coupling (methods run: r²SCAN+SOC) used 19 vCPU-minutes.", "A calculation may also rest on runs that weren't added for it."]}}